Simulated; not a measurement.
{"property": "binding energies and charge levels of a defect pair", "host": "germanium", "formula": "Ge", "space_group": "Fd-3m", "defect": "C on a site of Ge next to S on a site of Ge", "symbol": "C_Ge–S_Ge", "method": "The defects' values and the gaps are calculated by DFT, and not measured. The main ones are the hybrid HSE06's, with r²SCAN's beside them where those were obtained. The program is the DFT code, a plane-wave PAW code, at 420 eV, with one mean-value k-point in each supercell. In every functional the cell is held at r²SCAN's lattice, and the host's sites and the distances between them are r²SCAN's. At each charge r²SCAN relaxed many starts in the small cell (sites, bonds made or broken, spins and random moves), and the best of those in the main cell. HSE06 then relaxed the best few at the charges that might be stable, with further starts where a carrier might settle on one atom. In the main cell the lowest states' energies add r²SCAN's change from that k-point to a 2×2×2 mesh. Charged cells have Kumagai and Oba's correction (Phys. Rev. B 89, 195205), by our own code, with the static permittivity. Band edges are the perfect crystal's in the same functional, a hybrid's from a coarse mesh plus r²SCAN's change to a fine one, and they aren't shifted to the measured gap. As a check of the size, r²SCAN's lowest structures were relaxed again in the large cell. There is no spin–orbit coupling, dispersion term or vibrational energy. Each run's spin is collinear and fixed. Open shells with no net spin were tried only on dangling bonds in a covalent crystal, or where some moments had turned over by themselves. Holes on separate anions were mostly tried only with parallel spins, so their net spin is undecided.", "known_error": "Against 60 measured levels of pairs, most of them in Si and none a deep one in an oxide, this method's HSE06 missed by 0.09 eV on average and by at most 0.42, so close levels or spins may be in the wrong order, and 14 of the 60 came out metastable or at or beyond a band's edge. Against 18 measured binding energies HSE06 missed by 0.21 eV on average and by at most 0.74, nearly always binding too strongly. Other functionals' values weren't checked against measurements. Levels in wide-gap oxides and nitrides are probably less sure, since they move with the share of exact exchange. The large cell moved about 95% of r²SCAN's levels and bindings by 0.09 eV or less, though it tends to move a layered host's further. Searching 61 defects again, with three times the random moves, found a lower state in HSE06 for 5 of them, by 0.2 to 0.5 eV, and at 7 of 183 stable charges.", "definitions": "The two parts are nearest neighbours of their kinds of site, and an interstitial lies beside its partner or on an atom beside it. A binding energy is the separate parts' energy less the pair's, so it's positive where they attract. At a fixed charge the parts share it in the cheapest way that their counted states allow, which may leave a hole (h⁺) or an electron (e⁻) to the crystal. At a given Fermi level each has its own stable charge, and electrons come and go at that level. A neutral defect is the lowest of its neutral state and its charged ones with their carriers given to the crystal, at the band's edge or self-trapped. Each charge has the lowest sites, shape and spin that were found for it, so a level may join states on unlike sites. Levels are thermodynamic. Stable charges, structures and unlabelled values are HSE06's. A level at or just beyond an edge is of a localised state, and may lie inside the real gap, above all where HSE06's is too narrow. Another functional's values are for the same charges, from its own valence band, and may lie outside its own gap. They're left out where no such state was obtained in it, or its lowest isn't counted. A state isn't counted if a carrier has over 30% of its weight spread on the far half of the atoms, so shallow, hydrogen-like levels are missing, and such a donor or acceptor shows as charged across the gap. Nor is one in which the host breaks down at an extreme charge, by joining its anions with more holes than the parts bring or by further atoms leaving their sites, though most that have a milder charge's shape do count, as do most pairs with v_O at +2. Such states weren't searched in full. A state's energy is its cell's less the perfect cell's, with its electrons exchanged at the valence band's top and no reservoir for its atoms. Its nearest atoms are in Å from its middle. An atom's moment is the spin in its share of the cell, which can be a neighbour's dangling bond's. A small v is a vacancy.", "notes_with_values_in_HSE06_unless_they_name_another_method": [], "band_gap_eV": {"HSE06": 0.75, "r2SCAN": 0.35}, "binding_energies": {"at_fixed_charge": [{"reaction": "C_Ge(0) + S_Ge(+1) → C_Ge–S_Ge(+1)", "binding_eV": {"HSE06": 0.57, "r2SCAN": 0.58, "r2SCAN_in_the_large_cell": 0.61}}, {"reaction": "C_Ge(0) + S_Ge(0) → C_Ge–S_Ge(0)", "binding_eV": {"HSE06": 0.76, "r2SCAN": 0.75, "r2SCAN_in_the_large_cell": 0.89}}], "by_fermi_level_in_HSE06": [{"fermi_level": "the valence band's top", "reaction": "C_Ge(0) + S_Ge(+2) + e⁻ → C_Ge–S_Ge(+1)", "binding_eV": {"HSE06": 0.28}}, {"fermi_level": "mid-gap", "reaction": "C_Ge(0) + S_Ge(+1) + e⁻ → C_Ge–S_Ge(0)", "binding_eV": {"HSE06": 0.68}}, {"fermi_level": "the conduction band's bottom", "reaction": "C_Ge(0) + S_Ge(0) → C_Ge–S_Ge(0)", "binding_eV": {"HSE06": 0.76}}], "between_neutral_defects_in_HSE06": {"binding_eV": {"HSE06": 0.76}, "with_their_carriers_in_the_crystal": []}}, "stable_charges_in_HSE06": [1, 0], "charge_transition_levels": [{"transition": "(+1/0)", "above_valence_band_eV": {"HSE06": 0.26, "r2SCAN": 0.1, "r2SCAN_in_the_large_cell": 0.11}, "below_conduction_band_in_HSE06_eV": 0.48}], "parts_alone": {"C_Ge": {"stable_charges_in_HSE06": [0], "charge_transition_levels": []}, "S_Ge": {"stable_charges_in_HSE06": [2, 1, 0], "charge_transition_levels": [{"transition": "(+2/+1)", "above_valence_band_eV": {"HSE06": 0.29, "r2SCAN": 0.04, "r2SCAN_in_the_large_cell": 0.1}, "below_conduction_band_in_HSE06_eV": 0.46}, {"transition": "(+1/0)", "above_valence_band_eV": {"HSE06": 0.45, "r2SCAN": 0.27, "r2SCAN_in_the_large_cell": 0.4}, "below_conduction_band_in_HSE06_eV": 0.3}]}}, "states": [{"method": "HSE06", "charge": 2, "stable_for_fermi_levels_eV": null, "net_spin_μB": 0, "structure": "One C lies 0.66 Å from a 4-fold site of Ge, with 3 Ge at 1.96 Å. One S lies on a 4-fold site of Ge, with 3 Ge at 2.39 to 2.40 Å. Those two atoms are 3.37 Å apart.", "energy_eV": {"HSE06": 7441.753}, "of_which_Kumagai_Oba_correction_eV": 0.098}, {"method": "HSE06, with r²SCAN's change to the finer mesh in its energy", "charge": 1, "stable_for_fermi_levels_eV": [0.0, 0.26], "net_spin_μB": 1, "structure": "One C lies 0.63 Å from a 4-fold site of Ge, with 3 Ge at 1.99 Å. One S lies on a 4-fold site of Ge, with 3 Ge at 2.40 Å. Those two atoms are 3.31 Å apart. Its largest moments, in μB, are 0.66 on C.", "energy_eV": {"HSE06": 7441.423}, "of_which_Kumagai_Oba_correction_eV": 0.014, "nearest_atoms": ["C 0.96 -0.96 0.96", "S -0.96 0.96 -0.96", "Ge 1.89 -1.90 -0.53", "Ge 1.89 0.53 1.90", "Ge -0.53 -1.90 1.90", "Ge -2.30 2.30 0.51", "Ge -2.30 -0.51 -2.30", "Ge 0.51 2.30 -2.30"]}, {"method": "HSE06, with r²SCAN's change to the finer mesh in its energy", "charge": 0, "stable_for_fermi_levels_eV": [0.26, 0.75], "net_spin_μB": 0, "structure": "One S lies on a 4-fold site of Ge, with 3 Ge at 2.39 to 2.40 Å. One C lies 0.68 Å from a 4-fold site of Ge, with 3 Ge at 1.93 Å. Those two atoms are 3.39 Å apart.", "energy_eV": {"HSE06": 7441.688}, "of_which_Kumagai_Oba_correction_eV": 0, "nearest_atoms": ["S -0.98 -0.98 0.98", "C 0.98 0.98 -0.98", "Ge 1.87 1.87 0.48", "Ge 1.87 -0.48 -1.87", "Ge -0.48 1.87 -1.87", "Ge -2.31 -2.31 -0.51", "Ge -2.31 0.51 2.31", "Ge 0.51 -2.31 2.31"]}, {"method": "HSE06, with r²SCAN's change to the finer mesh in its energy", "charge": -1, "stable_for_fermi_levels_eV": null, "net_spin_μB": 1, "structure": "One S lies 0.93 Å from a 4-fold site of Ge, with 2 Ge at 2.28 to 2.29 Å. One C lies 0.65 Å from a 4-fold site of Ge, with 3 Ge at 1.99 to 2.01 Å. Those two atoms are 3.02 Å apart. Its largest moments, in μB, are 0.68 on C.", "energy_eV": {"HSE06": 7442.922}, "of_which_Kumagai_Oba_correction_eV": 0.118}, {"method": "HSE06, with r²SCAN's change to the finer mesh in its energy", "charge": -2, "stable_for_fermi_levels_eV": null, "net_spin_μB": 0, "structure": "One S lies 0.91 Å from a 4-fold site of Ge, with 2 Ge at 2.27 to 2.28 Å. One C lies 0.70 Å from a 4-fold site of Ge, with 3 Ge at 1.93 to 1.94 Å. Those two atoms are 3.09 Å apart.", "energy_eV": {"HSE06": 7443.535}, "of_which_Kumagai_Oba_correction_eV": 0.368}], "search": {"charges_tried": [-4, -3, -2, -1, 0, 1, 2, 3, 4], "r2SCAN_relaxations_in_the_small_cell": 457, "r2SCAN_relaxations_in_the_main_cell": 36, "HSE06_relaxations": 10}, "host_crystal": {"lattice": "relaxed in r²SCAN", "primitive_cell_Å": ["0.0000 2.8377 -2.8377", "-2.8373 -2.8377 0.0000", "0.0000 2.8377 2.8377"], "atoms_Å": ["Ge -2.1280 0.7094 -2.1283", "Ge -0.7093 2.1283 2.1283"], "static_permittivity_in_r2SCAN_xx_yy_zz": [17.6, 17.6, 17.6], "supercells": {"small": {"atoms": 64, "nearest_image_Å": 11.3}, "main": {"atoms": 216, "nearest_image_Å": 17.0, "matrix": [[3, 6, 3], [3, 0, 3], [3, 0, -3]], "k_point": [0.23, -0.23, -0.25]}, "large": {"atoms": 440, "nearest_image_Å": 23.7}}}, "run_times": ["search of many r²SCAN relaxations, four at a time, in the small cell, 12 runs (64 atoms): 645 to 3,220 s each on 16 vCPUs (AMD EPYC).", "r²SCAN relaxation, in the main cell: 79 s on 32 vCPUs (AMD EPYC).", "r²SCAN relaxation, in the main cell, 39 runs: 6 to 25 s each on one H100.", "HSE06 band edges, in the primitive cell (2 atoms): 10 s on 32 vCPUs (AMD EPYC).", "r²SCAN band edges, in the primitive cell, 2 runs (2 atoms): 6 to 20 s each on 32 vCPUs (AMD EPYC).", "HSE06 relaxation, in the main cell, 11 runs: 16 to 72 s each on one H100.", "r²SCAN single point, in the main cell on 2×2×2 k-points: 239 s on 32 vCPUs (AMD EPYC).", "r²SCAN single point, in the main cell on 2×2×2 k-points, 21 runs: 10 to 28 s each on one H100.", "r²SCAN single point, in the main cell, 8 runs: 5 to 8 s each on one H100.", "r²SCAN relaxation, in the large cell, 4 runs: 14 to 36 s each on one H100."]}